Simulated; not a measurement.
{"formula": "TbNi2Sb2", "space_group": "P4/nmm", "property": "orbital make-up of the electronic states", "method": {"name": "r²SCAN, with Löwdin's projections of the states", "program": "our DFT code", "known_error": "In our tests on 61 crystals, our DFT code and VASP agreed within 0.05 eV on a centre and 1 point on a share nine times in ten, but another choice of orbitals often changes a share by 10 to 60% of itself, and typically moves a centre by 0.1 eV, or by 0.3 for an early metal's d and 0.7 for a metal's p."}, "notes": ["Our DFT code projects the states on free atoms' orbitals, made orthogonal by Löwdin's method, and our own script averages over energy, so counts and shares are approximate.", "A shell's centre is the mean energy of the middle 80% of its filled states, over all its element's atoms, and its marks are the means around their 10% and 90% points. Its count includes its share of the bonds, so a formally empty shell has one too.", "Energies are from the Fermi level, and states are counted down to −12 eV, or −17 for Tb 5d, Sb 5s and Sb 5p. A shell may have gaps between its marks, so its centre is a mean and needn't be a level. Weight in a distant band can pull a mark far out, and the centre too.", "Densities of states are of both spins, and are converged to about 5%, except beside narrow peaks and in dips. Those at the Fermi level are averaged over about 0.1 eV, so beside a steep edge they take in its tail.", "The rest of the states lies in shells that aren't named, such as most elements' outer s, or in no orbital, as between the atoms. Most metals' empty p shells aren't projected on, so their neighbours' counts and shares take in part of that weight.", "The d shell of Tb is wide enough to take in part of the neighbours' states, so its weight in the filled states and at the Fermi level can be too high.", "These states are calculated without spin–orbit coupling, which would split Sb 5p.", "The remaining notes are on the crystal's structure and ground state.", "Tb is calculated as trivalent, with its 4f electrons held in the core, so their moment and levels are left out. Its PAW file is pslibrary's, regenerated with an added f projector that was set by agreement with VASP.", "The ground state's values with spin–orbit coupling are our DFT code's without it, plus the changes that VASP finds in r²SCAN, since our DFT code can't add it with our PAW files that hold 4f electrons in the core."], "caution": "The crystal's structure or ground state is in some doubt; see the notes after the results.", "values": {"filled_shells": {"Tb 5d": {"electrons_per_atom": 2.3, "centre_eV": -2.78, "lower_mark_eV": null, "upper_mark_eV": -0.4}, "Ni 3d": {"electrons_per_atom": 9.0, "centre_eV": -2.09, "lower_mark_eV": -3.7, "upper_mark_eV": -0.9}, "Sb 5s": {"electrons_per_atom": 1.6, "centre_eV": -10.32, "lower_mark_eV": -12.2, "upper_mark_eV": -5.0}, "Sb 5p": {"electrons_per_atom": 3.6, "centre_eV": -4.17, "lower_mark_eV": -6.7, "upper_mark_eV": -1.3}}, "states_at_the_fermi_level_per_eV_per_atom": 0.39, "mean_states_per_eV_per_atom_in_ranges_from_the_fermi_level": {"−1.5 to 0 eV": 0.73, "−0.3 to 0 eV": 0.48, "0 to 0.3 eV": 0.36, "0 to 1.5 eV": 0.31}, "shares_at_the_fermi_level_percent": {"Ni 3d": 44, "Sb 5p": 25, "Tb 5d": 22, "Sb 5s": 3, "the rest": 6}, "states_at_the_fermi_level_per_eV_per_atom_of_its_element": {"Tb 5d": 0.43, "Ni 3d": 0.43, "Sb 5s": 0.031, "Sb 5p": 0.24}}, "structure": {"origin_choice": 2, "cell": {"a": 4.4, "c": 9.896}, "sites": [["Tb", "2c", 0.25, 0.25, 0.2348], ["Ni", "2a", 0.75, 0.25, 0], ["Ni", "2c", 0.25, 0.25, 0.6255], ["Sb", "2b", 0.75, 0.25, 0.5], ["Sb", "2c", 0.25, 0.25, 0.8735]], "relaxed_in": "r²SCAN", "starting_structure": "a calculated one from the Materials Project"}, "ground_state": {"method": "r²SCAN", "program": "our DFT code", "energy_above_hull_meV_per_atom": 89, "magnetic_order_without_4f_moments": "none"}, "repeats": [{"of": "the analysis of the shells", "report": ["Where the record gives no value, any figure that this repeat has for it isn't a value either.", "Our own script projected VASP's r²SCAN states of our DFT code's structure on free atoms' orbitals, made orthogonal by Löwdin's method, so counts and shares are approximate.", "Filled states per atom, of the shells that this analysis covers, with their centre, and in brackets their mean energies around the 10% and the 90% mark: Tb 5d, 2.3 electrons at −2.93 eV (−8.64 to −0.46); Ni 3d, 9.0 electrons at −2.09 eV (−3.71 to −0.93); Sb 5s, 1.6 electrons at −10.32 eV (−12.22 to −4.98); Sb 5p, 3.6 electrons at −4.19 eV (−6.76 to −1.31).", "Energies are from the Fermi level, and states are counted down to −12 eV, or −17 for Tb 5d, Sb 5s and Sb 5p. A shell may have gaps between its marks, and a little weight in a distant band can pull either one far out. The d shell of Tb is wide enough to take in part of its neighbours' states, so its count can be too high."]}, {"of": "the analysis of the Fermi level", "report": ["Where the record gives no value, any figure that this repeat has for it isn't a value either.", "Our own script projected VASP's r²SCAN states of our DFT code's structure on free atoms' orbitals, made orthogonal by Löwdin's method, so counts and shares are approximate.", "States at the Fermi level, per eV and per atom of each element: Tb 5d 0.407, Ni 3d 0.414, Sb 5s 0.030 and Sb 5p 0.228. So the states there are 22% Tb 5d, 44% Ni 3d, 3% Sb 5s, 24% Sb 5p and 7% in other orbitals. The d shell of Tb is wide enough to take in part of its neighbours' states, so its share can be too high.", "All the states, of both spins, per eV and atom: 0.376 at the Fermi level. Below it they average 0.482 over 0.3 eV and 0.734 over 1.5 eV, and above it 0.359 and 0.310.", "Within 1.5 eV of the Fermi level, and averaged over about 0.1 eV, that density is highest (1.51) at the lower end of that range. It is lowest (0.25) at +1.00 eV."]}], "notes_on_the_results": {"notes": ["Part of Tb 5d lies far down, among the s bands, which pull its lower mark down to −8.2 eV, so that isn't given as a value.", "Within 1.5 eV of the Fermi level the density of states, per eV and atom and averaged over about 0.1 eV, is highest (1.49) at the lower end of that range. Within 1.5 eV of the Fermi level it is lowest (0.25) at +1.00 eV.", "The remaining notes are on the crystal's structure and ground state.", "Learned potentials relaxed some other structures of this formula and put them higher, and DFT didn't calculate them, so one may still be lower."]}, "run_times": {"this_property": ["Our DFT code, r²SCAN single point with density of states (10 atoms, 256 k-points, 1,575-point k-mesh for the density of states): 24 s on 16 vCPUs (AMD EPYC)."]}}